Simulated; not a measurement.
{"formula": "Cr2Mn2Fe2GeSi", "space_group": "P-4m2", "property": "plasma frequency and Fermi velocity", "method": {"name": "r²SCAN", "program": "The DFT code and BoltzTraP2 26.3.1", "known_error": "In our tests on 28 metals, its plasma frequencies missed the measured ones by 13% in the median and were mostly too high, most of all in the magnets Fe and FeSn, at 1.7 and 2.6 times the measured."}, "notes": ["BoltzTraP2 interpolated the bands from 192 irreducible k-points. The sums over the Fermi surface are at 300 K, without spin–orbit coupling. The plasma frequency is Drude's, unscreened. All electrons are taken to have one mean free path λ, which isn't calculated. Correlations that make electrons heavier are left out.", "These are the figures of the magnetic order that is given, and can change much with that order.", "The remaining notes are on the crystal's structure and ground state.", "r²SCAN puts the magnetic metals Cr, Fe and Co too low in energy beside many of their compounds, so one that has been made can seem unstable, most of all where that element is among its competing phases.", "r²SCAN can give a metal moments that are too large, or that the real one lacks, and can choose the wrong order."], "caution": "The crystal's structure or ground state is in some doubt; see the notes after the results.", "values": {"plasma_frequency_eV": 2.94, "rms_fermi_velocity_1e5_m_per_s": 2.53, "resistivity_times_mean_free_path_1e-16_ohm_m2": 15.9, "lowest_plasma_frequency_eV": 2.6, "highest_plasma_frequency_eV": 3.1, "resistivity_times_mean_free_path_along_best_axis_1e-16_ohm_m2": 13.3, "resistivity_times_mean_free_path_along_worst_axis_1e-16_ohm_m2": 26.1, "spin_polarisation_of_current_percent": -41}, "structure": {"cell": {"a": 3.733, "c": 7.456}, "sites": [["Cr", "1a", 0, 0, 0], ["Cr", "1c", 0.5, 0.5, 0.5], ["Mn", "2g", 0, 0.5, 0.2562], ["Fe", "2g", 0, 0.5, 0.7408], ["Ge", "1b", 0.5, 0.5, 0], ["Si", "1d", 0, 0, 0.5]], "relaxed_in": "r²SCAN", "starting_structure": "a calculated one from the Open Quantum Materials Database"}, "ground_state": {"method": "r²SCAN", "program": "dft", "energy_above_hull_meV_per_atom": 112, "magnetic_order": "ferrimagnetic"}, "notes_on_the_results": {"notes": ["The plasma frequency is 3.10 eV in the ab plane and 2.60 along c, with a root mean square of 2.94.", "The resistivity times λ is 13.3 × 10⁻¹⁶ Ω m² in the ab plane and 26.1 along c, with a harmonic mean of 15.9.", "The mean plasma frequency is 1.59 eV for the majority spin and 2.47 eV for the minority spin, which add in squares. In these sums the two spins have 0.16 and 0.51 states per eV and atom, with root-mean-square velocities of 2.83 and 2.43 × 10⁵ m/s. With one relaxation time, the current's spin polarisation is 41%, in favour of the minority spin.", "The remaining notes are on the crystal's structure and ground state.", "The crystal's relaxation moved far from the starting structure."]}, "run_times": {"this_property": ["r²SCAN single point with band energies, 3 runs (8 atoms, 968 k-points, spin-polarised): from 18 s (bands at 90 k-points) to 32 s (bands at 320 k-points) on 16 vCPUs (AMD EPYC), summing to 74 s.", "BoltzTraP2, band interpolation and Boltzmann transport, 2 runs (8 atoms, 11 bands): 5 s (90 irreducible k-points) and 6 s (192 irreducible k-points) on 4 vCPUs (AMD EPYC).", "Together these used 20 vCPU-minutes."]}}